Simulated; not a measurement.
{"formula": "Ag2Mg2TeO6", "space_group": "C2/m", "property": "refractive index and optical absorption", "method": {"name": "r²SCAN by independent particles, moved to HSE06's gap, without excitons, local fields, phonons or spin–orbit coupling", "program": "dft", "known_error": "In our tests on 54 crystals with direct gaps over 1.2 eV, it missed the refractive index measured below the gap by 3% on average, while Abbe numbers were about a quarter too high, and absorption near the edge was often only half the measured."}, "notes": ["If p, d or f levels of Te form a band edge, spin–orbit coupling mixes them, which can brighten a weak or forbidden transition, though not one that parity forbids, and can shrink the spread between polarisations.", "The onsets share the error of HSE06's gap. In our tests on 80 compounds of Cu or Ag, HSE06 missed the measured gap by 0.35 eV on average, and was usually too narrow.", "The remaining notes are on the crystal's structure and ground state.", "r²SCAN puts Cu's and Ag's filled d levels too high, so such a compound's gap is typically 0.8 to 1.5 eV too narrow, and can close."], "values": {"refractive_index_at_long_wavelengths": 1.89, "electronic_permittivity": 3.57, "refractive_index_at_589_nm": 1.93, "refractive_index_at_589_nm_by_polarisation": {"at 41° from a": 1.93, "at 32° from c": 1.93, "along b": 1.94}, "birefringence_at_long_wavelengths": 0.01, "birefringence_at_589_nm": 0.015, "abbe_number": 28, "onset_of_direct_absorption_at_1_per_μm_eV": 4.26, "onset_above_band_gap_eV": 1.64, "onset_of_direct_absorption_at_10_per_μm_eV": 4.99, "direct_absorption_at_589_nm_per_μm": 0, "efficiency_of_an_ideal_solar_cell_0.5_μm_thick_by_direct_absorption_percent": 0.9}, "structure": {"cell": {"a": 5.293, "b": 9.196, "c": 6.321, "beta": 99.27}, "sites": [["Ag", "4g", 0, 0.1628, 0], ["Mg", "4h", 0, 0.3368, 0.5], ["Te", "2c", 0, 0, 0.5], ["O", "4i", 0.3354, 0, 0.6591], ["O", "8j", 0.1211, 0.1581, 0.3338]], "relaxed_in": "r²SCAN", "starting_structure": "a calculated one from the Alexandria database"}, "ground_state": {"method": "r²SCAN", "program": "dft", "energy_above_hull_meV_per_atom": 17, "magnetic_order": "none"}, "notes_on_the_results": {"notes": ["Every transition is moved up by 1.03 eV, which makes the least direct gap 2.82 eV, as in HSE06. The band gap in HSE06 is 2.62 eV, and without phonons nothing is absorbed between the two.", "The transition across r²SCAN's least direct gap, at Γ, is weak: its Kane energy 2|p|²/m is 0.03 eV, as a mean over polarisations. The first transition at that point whose mean Kane energy is 1 eV or more lies 1.89 eV higher.", "Direct absorption that is under 1 per μm, but can still matter in a thick piece, begins at the least direct gap of 2.82 eV.", "Some polarisation reaches 1 per μm at 4.22 eV, and at 4.43 eV all of them do, a spread of 0.20 eV. The first polarisation lies at 28° from c and the last at 36° from a, 89° apart.", "Up to 10 eV, the mean ε₂, smoothed, has a peak of 4.5 at 6.8 eV.", "Sunlight (AM1.5G) offers 4.8 mA/cm² above the band gap of 2.62 eV, of which a film 500 nm thick on a mirror, with no reflection at its front, absorbs 0.5 by direct transitions. With only the radiative loss of a perfect absorber with that gap, a film's efficiency would be 0.9%."]}, "run_times": {"this_property": ["HSE06 single point with band energies (11 atoms, 75 k-points, bands at 1 k-point): 21 s on 16 vCPUs (AMD EPYC).", "r²SCAN single point with independent-particle optics, 2 runs (11 atoms, 108 k-points): 16 s (1 k-point for the optics, 17 empty bands) and 3.6 min (34 empty bands) on 4 vCPUs (AMD EPYC).", "Together these used 21 vCPU-minutes."]}}